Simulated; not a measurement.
{"formula": "CsBiSn2Br8", "space_group": "P-1", "property": "electric field gradients and quadrupole couplings", "method": {"name": "r²SCAN+rVV10", "program": "dft", "known_error": "In our tests on 74 crystals, 83 quadrupole couplings of various elements lay typically 10% from the measured ones, and within 25% four times in five, though small ones can be far off."}, "notes": ["The gradients are for atoms at rest. Vzz is the tensor's principal value of largest size. A coupling is the size of eQVzz/h, for the isotope's tabulated quadrupole moment Q (Stone, IAEA, INDC(NDS)-0833, 2021, and for Bi arXiv:2503.19488). A site's number counts its element's sites in the structure's order. The gradients are calculated with harder PAW data than usual, which can change the gradients at elements other than Bi by about a tenth.", "Spin–orbit coupling is left out, which can move the gradients at and beside Bi and Sn. In our tests it moved some heavy elements' by next to nothing, and Bi's in Bi₂Se₃ by over half.", "The remaining notes are on the crystal's structure and ground state.", "Without spin–orbit coupling, the gap in r²SCAN+rVV10 of a compound of Pb, Bi or Po can be far wider than the real one, as it is in PbTe and Bi₂Te₃.", "With spin–orbit coupling a gap in r²SCAN+rVV10 is usually too narrow, so it needn't be nearer the real one than the gap without."], "caution": "Some of these results are doubtful; see the notes after them.", "values": {"sites": {"Cs": {"Vzz_1e21_V_per_m2": -8.96, "asymmetry": 0.94, "isotope": "133Cs", "quadrupole_coupling_size_MHz": 0.743, "highest_NQR_line_MHz": 0.144}, "Bi": {"Vzz_1e21_V_per_m2": 14.1, "asymmetry": 0.55, "Vzz_axis": "towards a neighbouring Br", "isotope": "209Bi", "quadrupole_coupling_size_MHz": 144, "highest_NQR_line_MHz": 23.4}, "Sn": {"Vzz_1e21_V_per_m2": -13.3, "asymmetry": 0.37}, "Br1": {"Vzz_1e21_V_per_m2": 26.2, "asymmetry": 0.99, "isotope": "79Br", "quadrupole_coupling_size_MHz": 196, "highest_NQR_line_MHz": 113}, "Br2": {"Vzz_1e21_V_per_m2": 30.2, "asymmetry": 0.4, "isotope": "79Br", "quadrupole_coupling_size_MHz": 226, "highest_NQR_line_MHz": 116}, "Br3": {"Vzz_1e21_V_per_m2": 27.7, "asymmetry": 0.42, "isotope": "79Br", "quadrupole_coupling_size_MHz": 207, "highest_NQR_line_MHz": 106}, "Br4": {"Vzz_1e21_V_per_m2": 24.4, "asymmetry": 0.11, "isotope": "79Br", "quadrupole_coupling_size_MHz": 183, "highest_NQR_line_MHz": 91.4}}}, "structure": {"cell": {"a": 6.722, "b": 6.849, "c": 9.77, "alpha": 80.09, "beta": 81.2, "gamma": 89.91}, "sites": [["Cs", "1a", 0, 0, 0], ["Bi", "1b", 0, 0, 0.5], ["Sn", "2i", 0.4986, 0.5277, 0.2424], ["Br", "2i", 0.2425, 0.3587, 0.4855], ["Br", "2i", 0.2496, 0.8302, 0.6973], ["Br", "2i", 0.2819, 0.8946, 0.2766], ["Br", "2i", 0.2294, 0.452, 0.0818]], "relaxed_in": "r²SCAN+rVV10", "starting_structure": "a calculated one from the Alexandria database"}, "ground_state": {"method": "r²SCAN+rVV10", "program": "dft", "energy_above_hull_meV_per_atom": 73, "magnetic_order": "none"}, "notes_on_the_results": {"notes": ["By Löwdin's projections, Bi's p orbital along the axis of Vzz holds 0.65 electrons, and the two across it 0.67 each on average. These counts move charge from anions to cations, so they compare only between sites with like neighbours, and to about 0.03 electron. In our tests an imbalance of under 0.2 electron followed the gradient poorly.", "Where the asymmetry is near 1, Vzz's sign and axis say little.", "The remaining notes are on the crystal's structure and ground state.", "The crystal's relaxation moved far from the starting structure."]}, "run_times": {"this_property": ["r²SCAN+rVV10 single point with electric field gradients (12 atoms, 96 k-points, 800 eV cutoff): 72 s on 16 vCPUs (Intel Xeon).", "r²SCAN+rVV10 single point (12 atoms, 96 k-points): 20 s on 16 vCPUs (Intel Xeon).", "Together these used 25 vCPU-minutes."]}}